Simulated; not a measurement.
{"formula": "Cs2TlBiF6", "space_group": "Fm-3m", "property": "relaxed structure and formation energy", "method": {"name": "r²SCAN", "program": "dft", "known_error": "On oxides and halides in our tests, it missed measured formation enthalpies by 0.07 eV per atom and volumes by 1% on average. Its competing phases and elements may have used any of our builds. Put on one zero, their energies agreed within 0.13 meV per atom in nine of ten, but about one magnetic run in fifty ended in another state."}, "notes": ["The values with spin–orbit coupling rest on a further run, with no atom moved. All the others leave it out. In our tests on four compounds of Pb, formation energies lay 0.12 eV per atom below measured enthalpies on average without the coupling, and 0.03 below with it.", "The hull is built from a list of measured and predicted phases of these elements, in the same method. Most of those were relaxed by a learned potential and then loosely by DFT, which in a few left the potential's cell as it was.", "Without spin–orbit coupling, which lowers free atoms of Tl, Pb, Bi and Po, the cohesive energy is too high.", "The formation energy is relative to bcc Cs, hcp Tl, rhombohedral Bi and F₂ molecules.", "A real form can lie above another if it is made at high pressure or temperature. DFT can also misrank two forms, as r²SCAN puts rutile above anatase, and hcp Co above bcc.", "Without spin–orbit coupling, the gap in r²SCAN of a compound of Pb, Bi or Po can be far wider than the real one, as it is in PbTe and Bi₂Te₃.", "With spin–orbit coupling a gap in r²SCAN is usually too narrow, so it needn't be nearer the real one than the gap without."], "caution": "Some of these results are doubtful; see the notes after them.", "structure": {"cell": {"a": 9.79}, "sites": [["Cs", "8c", 0.25, 0.25, 0.25], ["Tl", "4a", 0, 0, 0], ["Bi", "4b", 0.5, 0.5, 0.5], ["F", "24e", 0.2698, 0, 0]], "relaxed_in": "r²SCAN", "before_relaxation": {"source": "a measured one from the Crystallography Open Database", "space_group": "Fm-3m", "cell": {"a": 9.727}, "sites": [["Cs", "8c", 0.25, 0.25, 0.25], ["Tl", "4a", 0, 0, 0], ["Bi", "4b", 0.5, 0.5, 0.5], ["F", "24e", 0.27, 0, 0]]}}, "values": {"formation_energy_eV_per_atom": -2.604, "energy_above_hull_meV_per_atom": 26, "cohesive_energy_eV_per_atom": 3.7, "band_gap_eV": 3.31, "gap_is_direct": true, "least_direct_gap_eV": 3.31, "density_g_per_cm3": 5.61, "volume_Å3_per_atom": 23.46, "magnetic_order": "none", "formation_energy_with_spin_orbit_eV_per_atom": -2.528, "band_gap_with_spin_orbit_eV": 2.18, "least_direct_gap_with_spin_orbit_eV": 2.18, "dimensions_of_bonding": 3, "is_polar": false, "nearest_neighbours_Å": {"Bi–F": 2.25, "Tl–F": 2.64, "Cs–F": 3.47}, "neighbours": {"Cs": "12 F at 3.47 Å [CsF₁₂ cuboctahedron]", "Tl": "6 F at 2.64 Å [TlF₆ octahedron]", "Bi": "6 F at 2.25 Å [BiF₆ octahedron]", "F": "1 Bi at 2.25 Å, 1 Tl at 2.64 Å (Bi–F–Tl 180°) and 4 Cs at 3.47 Å"}, "lowest_mixture_of_other_formulas": [{"formula": "Cs2BiF5", "space_group": "Pnma", "share_of_atoms": 0.8, "formation_energy_eV_per_atom": -2.817, "structure_is_by_analogy": true}, {"formula": "TlF", "space_group": "Pbcm", "share_of_atoms": 0.2, "formation_energy_eV_per_atom": -1.882, "structure_is_from": "the Materials Project"}], "energy_above_that_mixture_meV_per_atom": 26}, "measured": ["Measured at an unlisted temperature: a = 9.727 Å (Comptes Rendus Hebdomadaires des Seances de l'Academie des Sciences, Serie C, Sciences Chimiques 274, 864, 1972; COD 1525834). The relaxed volume is 2.0% larger. In the measured cell, the relaxed fractional coordinates put every atom within 0.01 Å of its measured place.", "Measured: volume 23.01 Å³/atom (diffraction)."], "notes_on_the_results": {"notes": ["A learned potential took the relaxation's first steps, and DFT finished it. Its relaxation looked for no distortion of lower symmetry, except any that an order of spins or orbitals brings. A separate calculation of its harmonic phonons, in the same method, gave an imaginary mode. That may mean that the crystal would distort at 0 K. These values are for the structure as given.", "Through its 6 F, Tl shares corners with 6 Bi. Through its 6 F, Bi shares corners with 6 Tl. That count leaves out Cs.", "Another structure of this formula, one from Alexandria in space group P2_1/c, lies 14 meV per atom below the crystal. That structure has a formation energy of −2.618 eV per atom and 23.1 Å³ per atom, and is listed with 20 atoms in its primitive cell. On its own mesh of k-points, that structure's gap is 3.8 eV in r²SCAN.", "The relaxed crystal is itself among the listed phases, one from the Materials Project, and the Materials Project or the COD lists a sample in its space group.", "No moments survive from a start with parallel spins.", "The band gap is direct, at Γ."]}, "run_times": {"relaxation_and_ground_state": ["r²SCAN single point, 3 runs (10 atoms): from 7 s (4×4×4 k-mesh, spin-polarised) to 10 s (6×6×6 k-mesh) on 4 vCPUs (AMD EPYC), summing to 24 s.", "r²SCAN relaxation (10 atoms, 4×4×4 k-mesh, 5 steps): 11 s on 4 vCPUs (AMD EPYC).", "r²SCAN single point with band energies, 2 runs (10 atoms, 4×4×4 k-mesh): 6 s (bands at 2 k-points) and 8 s (bands at 20 k-points) on 4 vCPUs (AMD EPYC).", "r²SCAN+SOC single point with band energies (10 atoms, 3×3×3 k-mesh, bands at 6 k-points): 12 s on 4 vCPUs (AMD EPYC).", "r²SCAN+SOC single point with band energies (10 atoms, 3×3×3 k-mesh, with a search for the band edges over many further k-points): 4 s on 16 vCPUs (AMD EPYC).", "Together these used 5.1 vCPU-minutes."]}}